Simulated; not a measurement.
{"formula": "CuGaI2Br2", "space_group": "C2", "property": "spin–orbit splittings at the band edges", "method": {"name": "r²SCAN with spin–orbit coupling", "program": "dft", "known_error": "In our tests on 11 semiconductors with no atom heavier than tellurium, r²SCAN's split-off energies were typically 5% under the measured ones (in Carrier and Wei, arXiv:cond-mat/0403409), while its gaps are usually too narrow, and its spin splittings have had only one test against measurement (Sakano et al., arXiv:1205.3005)."}, "notes": ["The bands, and so the gap, were made self-consistent with spin–orbit coupling, with no atom moved.", "Coordinates of k are in the reciprocal axes of the conventional cell.", "The remaining notes are on the crystal's structure and ground state.", "r²SCAN binds monovalent Cu in halides too weakly against divalent Cu and the metal, by 0.3 to 0.5 eV for each Cu atom in our tests against measurement. So it makes the real CuCl, CuBr and CuI unstable, and halides with less Cu too stable.", "r²SCAN+rVV10 puts Cu's and Ag's filled d levels too high, so such a compound's gap is typically 1 to 2 eV too narrow, and can close."], "structure": {"cell": {"a": 8.427, "b": 10.915, "c": 5.868, "beta": 134.56}, "sites": [["Cu", "2a", 0, 0, 0], ["Ga", "2b", 0, 0.756, 0.5], ["I", "4c", 0.2461, 0.6256, 1.0069], ["Br", "4c", 0.2306, 0.8783, 0.4954]], "relaxed_in": "r²SCAN+rVV10", "starting_structure": "a calculated one from the Open Quantum Materials Database"}, "values": {"r²SCAN_gap_without_the_coupling_eV": 2.07, "r²SCAN_gap_with_the_coupling_eV": 2.01, "valence_top_at": "Γ", "conduction_bottom_at": "near k = (0.99, 0.01, −0.5)", "valence_split_off_energy_eV": 0.2, "valence_spin_splitting_meV": 0, "valence_spin_splitting_coefficient_α_eV_Å": 0.08, "conduction_spin_splitting_meV": 2, "conduction_spin_splitting_coefficient_α_eV_Å": 0.09}, "ground_state": {"method": "r²SCAN+rVV10", "program": "dft", "energy_above_hull_meV_per_atom": 4, "magnetic_order": "none"}, "notes_on_the_results": {"notes": ["Without the coupling, the valence edge at Γ has three levels within 158 meV. With it, the second pair of levels there lies 115 meV lower than the first, and the third 285 meV lower. That fits one threefold level which the crystal field has split, with a split-off energy of 200 meV, though the levels' orbitals weren't examined.", "Without the coupling, the conduction edge isn't a threefold level that lies clear of the other bands, so it gets no split-off energy.", "Spins at the valence edge: the band's two branches lie within 1 meV of each other. Near Γ they part by 2αk, with a linear coefficient α of 0.08 eV Å across [1 0 2] and next to nothing along it. The spins mix Rashba's pattern with Dresselhaus's. Their component along any one axis makes up at most 64% of their squared length, with each direction of k weighted by its splitting squared. But the spin–orbit field that splits the branches keeps less to one axis than the spins do, since they follow it more fully along some axes than along others. The field's share, which is the largest α² over the sum of α² along α's three principal axes, is 52%, and counts as the overall share. Rashba's pattern makes up 31% of the spins' squared length, with the same weights.", "Spins at the conduction edge: the band's two branches lie 2.0 meV apart. The edge lies 0.012 Å⁻¹ from the zone-boundary point k = (1, 0, −0.5), where time reversal makes them meet, and under 1 meV lower than the band there. Near that point they part by 2αk, with a linear coefficient α of 0.09 eV Å along [3 0 1], 0.07 along [0 1 0], and 0.05 at right angles to both. The spins point towards the point or away from it, in a radial pattern, one way where k lies roughly along [1 0 1] and the other way where it lies across that. Their component along any one axis makes up at most 54% of their squared length, with each direction of k weighted by its splitting squared. Rashba's pattern makes up 3% of the spins' squared length, with the same weights."]}, "run_times": {"this_property": ["r²SCAN single point, 2 runs (6 atoms): 9 s (60 k-points) and 19 s (200 k-points) on 4 vCPUs (AMD EPYC).", "r²SCAN single point with band energies, 3 runs (6 atoms, 60 k-points): from 10 s (bands at 20 k-points) to 21 s (bands at 109 k-points) on 4 vCPUs (AMD EPYC), summing to 41 s.", "r²SCAN+SOC single point with band energies (6 atoms, 60 k-points, with a search for the band edges over many further k-points): 21 s on 16 vCPUs (AMD EPYC).", "Together these used 10 vCPU-minutes."]}}